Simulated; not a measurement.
{"formula": "CaMn5O7", "space_group": "P2_1/m", "property": "magnetic ground state among collinear orders", "method": {"name": "r²SCAN+U (U = 1.7 eV on Mn)", "program": "dft", "known_error": "On oxides and halides with a U in our tests, it told rightly whether a magnet has a net moment or is an antiferromagnet in 158 of 184, missed measured ordered moments by 0.3 μB on average, and gave an order to 10 of 11 that really have none. Its competing phases and elements may have used any of our builds. Put on one zero, their energies agreed within 0.13 meV per atom in nine of ten, but about one magnetic run in fifty ended in another state."}, "notes": ["The moments are spins alone, and a site's is that within a sphere whose radius is about 0.4 of its atom's shortest bond.", "A label such as Mn1 counts that element's sites, in the structure's order.", "In our tests on oxides, the gap in r²SCAN with a U missed measured ones by 0.5 eV on average, and was about as often too wide as too narrow.", "With a U, an order of the d orbitals can distort a crystal far more than it really does."], "caution": "Some of these results are doubtful; see the notes after them.", "structure": {"cell": {"a": 3.123, "b": 18.165, "c": 5.278, "beta": 103.2}, "sites": [["Ca", "2e", 0.1389, 0.25, 0.4112], ["Mn", "2a", 0, 0, 0], ["Mn", "4f", 0.3111, 0.5739, 0.5494], ["Mn", "4f", 0.4037, 0.1543, 0.9236], ["O", "2e", 0.5106, 0.25, 0.1007], ["O", "4f", 0.0156, 0.1031, 0.1907], ["O", "4f", 0.2184, 0.6633, 0.3629], ["O", "4f", 0.3851, 0.0275, 0.709]], "relaxed_in": "r²SCAN+U (U = 1.7 eV on Mn)", "starting_structure": "a calculated one from the Materials Project"}, "values": {"magnetic_order": "antiferromagnetic", "kind_of_order_is_decided_in_this_method": true, "net_moment_μB_per_formula_unit": 0.0, "site_moments_μB": {"Mn1": [4.14, -4.14], "Mn2": [3.41, -3.41], "Mn3": [3.94, -3.94], "O2": [0.08, -0.08], "O4": [0.04, -0.04]}, "list_of_orders": [{"order": "the ground state's order (spins opposed in all of the Mn2–Mn2 pairs at 3.04 Å, all of the Mn1–Mn2 pairs at 3.06 Å, all of the Mn2–Mn3 pairs at 3.11 Å, all of the Mn3–Mn3 pairs at 3.48 Å, none of the Mn2–Mn3 pairs at 4.20 Å, none of the Mn1–Mn2 pairs at 4.23 Å and none of the Mn2–Mn3 pairs at 4.55 Å)", "energy_meV_per_magnetic_atom": -32}, {"order": "spins opposed in none of the Mn2–Mn2 pairs at 3.04 Å, none of the Mn1–Mn2 pairs at 3.06 Å, all of the Mn2–Mn3 pairs at 3.11 Å, all of the Mn3–Mn3 pairs at 3.48 Å, none of the Mn2–Mn3 pairs at 4.20 Å, none of the Mn1–Mn2 pairs at 4.23 Å and none of the Mn2–Mn3 pairs at 4.55 Å", "energy_meV_per_magnetic_atom": -30}, {"order": "spins opposed in none of the Mn2–Mn2 pairs at 3.04 Å, all of the Mn1–Mn2 pairs at 3.06 Å, all of the Mn2–Mn3 pairs at 3.11 Å, all of the Mn3–Mn3 pairs at 3.48 Å, none of the Mn2–Mn3 pairs at 4.20 Å, all of the Mn1–Mn2 pairs at 4.23 Å and none of the Mn2–Mn3 pairs at 4.55 Å", "energy_meV_per_magnetic_atom": -24}, {"order": "parallel spins", "energy_meV_per_magnetic_atom": 0}, {"order": "spins opposed in all of the Mn2–Mn2 pairs at 3.04 Å, none of the Mn1–Mn2 pairs at 3.06 Å, none of the Mn2–Mn3 pairs at 3.11 Å, all of the Mn3–Mn3 pairs at 3.48 Å, all of the Mn2–Mn3 pairs at 4.20 Å, all of the Mn1–Mn2 pairs at 4.23 Å and all of the Mn2–Mn3 pairs at 4.55 Å", "energy_meV_per_magnetic_atom": 9.7}]}, "ground_state": {"method": "r²SCAN+U", "program": "dft", "energy_above_hull_meV_per_atom": 36}, "notes_on_the_results": {"notes": ["By their coarse meshes of k-points, the list's energies can be several meV off.", "Spins are opposed in all of the Mn2–Mn2 pairs at 3.03 Å and in all of the Mn1–Mn2 pairs at 3.08 Å. The pairs that O bridges at over 140° are Mn–O–Mn at 4.21 to 4.64 Å (168 to 174°), all parallel.", "This is the lowest state found from 65 collinear starts. The list's distances and energies, per Mn, are from rougher runs with fewer k-points, on the structure relaxed from parallel spins. With the two compared states relaxed and with the full k-points, this state lies 36 meV per Mn below parallel spins. The list leaves out further states.", "The electrons with a U may settle in several states, and this is the lowest that a search found in this cell. The orbitals with a U have less symmetry than the starting structure, and the atoms were free to follow.", "The search for its ground state included starts in which octahedra of Mn had been given a Jahn–Teller distortion, and the lowest state came from those. Other distortions weren't searched for, so the crystal may be unstable against one.", "Only some of the orders were run again on the ground state's own structure, so another may lie closer.", "Its competing phases had fewer starts in their searches, so one with Mn may have a lower state too, which would raise the energy above the hull."]}}